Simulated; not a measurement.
{"formula": "Y3Zn3Al8", "space_group": "Immm", "property": "Bader charges", "method": {"name": "r²SCAN, with Bader's analysis of the density", "program": "our DFT code", "known_error": "In our tests on over 100 crystals, our DFT code's and VASP's mean charges of an element differed by 0.01 e in the median, and by about 0.3 e at most, in perchlorates, where our DFT code's match a calculation with all the electrons."}, "notes": ["Sites are numbered by element in the order of the structure's list, and are given only where an element's atoms differ by 0.05 e or more.", "A Bader charge is not an oxidation state: in a salt it's usually smaller, and in an alloy it also counts how the atoms share the space.", "Our own script averages the atoms' charges, and gives any maximum of the density on a bond between two like atoms of a non-metal or metalloid to those atoms.", "Electrons between the atoms, as in an electride, count as an atom's unless the density has a maximum there."], "structure": {"cell": {"a": 4.282, "b": 9.944, "c": 12.321}, "sites": [["Y", "2a", 0, 0, 0], ["Y", "4i", 0, 0, 0.3139], ["Zn", "2d", 0.5, 0, 0.5], ["Zn", "4h", 0, 0.209, 0.5], ["Al", "8l", 0, 0.2804, 0.1305], ["Al", "8l", 0, 0.3697, 0.3385]], "relaxed_in": "r²SCAN", "starting_structure": "a calculated one from the Alexandria database"}, "values": {"mean_charges_e": {"Y": 1.5, "Zn": -0.99, "Al": -0.19}, "charges_of_unlike_sites_e": {"Zn1": -0.69, "Zn2": -1.14, "Al1": -0.06, "Al2": -0.32}, "mean_basin_volumes_Å3": {"Y": 16.6, "Zn": 20.4, "Al": 18.9}}, "ground_state": {"method": "r²SCAN", "program": "our DFT code", "energy_above_hull_meV_per_atom": 55, "magnetic_order": "none"}, "run_times": {"this_property": ["Our DFT code, r²SCAN single point with Bader charges (14 atoms, 375 k-points): 17 s on 16 vCPUs (AMD EPYC)."]}}